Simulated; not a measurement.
{"formula": "Pd3Ag4", "space_group": "C2/m", "property": "plasma frequency and Fermi velocity", "method": {"name": "r²SCAN", "program": "The DFT code and BoltzTraP2 26.3.1", "known_error": "In our tests on 28 metals, its plasma frequencies missed the measured ones by 13% in the median and were mostly too high, most of all in the magnets Fe and FeSn, at 1.7 and 2.6 times the measured."}, "notes": ["BoltzTraP2 interpolated the bands from 1224 irreducible k-points. The sums over the Fermi surface are at 300 K, without spin–orbit coupling. The plasma frequency is Drude's, unscreened. All electrons are taken to have one mean free path λ, which isn't calculated. Correlations that make electrons heavier are left out."], "structure": {"cell": {"a": 13.599, "b": 2.766, "c": 6.925, "beta": 117.13}, "sites": [["Pd", "2a", 0, 0, 0], ["Pd", "4i", 0.2217, 0, 0.1451], ["Ag", "4i", 0.0791, 0, 0.7067], ["Ag", "4i", 0.3621, 0, 0.6023]], "relaxed_in": "r²SCAN", "starting_structure": "a calculated one from the Alexandria database"}, "values": {"plasma_frequency_eV": 5.91, "rms_fermi_velocity_1e5_m_per_s": 7.1, "resistivity_times_mean_free_path_1e-16_ohm_m2": 11.1, "lowest_plasma_frequency_eV": 5.44, "highest_plasma_frequency_eV": 6.53, "resistivity_times_mean_free_path_along_best_axis_1e-16_ohm_m2": 8.32, "resistivity_times_mean_free_path_along_worst_axis_1e-16_ohm_m2": 13.8}, "ground_state": {"method": "r²SCAN", "program": "dft", "energy_above_hull_meV_per_atom": 88, "magnetic_order": "none"}, "notes_on_the_results": {"notes": ["The plasma frequency is 6.53 eV along b, 5.71 at 10° from the normal to the ab plane and 5.44 at 10° from a, with a root mean square of 5.91. On their own k-mesh, these sums have 0.44 states per eV and atom at the Fermi level.", "The resistivity times λ is 8.32 × 10⁻¹⁶ Ω m² along b, 12.8 at 9° from the normal to the bc plane and 13.8 at 9° from c, with a harmonic mean of 11.1.", "The remaining notes are on the crystal's structure and ground state.", "Another structure of this formula, one from Alexandria in space group Immm, lies 82 meV per atom below the crystal."]}, "run_times": {"this_property": ["r²SCAN single point with band energies, 6 runs (7 atoms, 450 k-points): from 10 s to 30 s (both of those: bands at 320 k-points) on 16 vCPUs, summing to 2.0 min.", "BoltzTraP2, band interpolation and Boltzmann transport, 3 runs (7 atoms, 7 bands): from 16 s (180 irreducible k-points) to 23 s (514 irreducible k-points) on 4 vCPUs (AMD EPYC), summing to 57 s.", "Together these used 36 vCPU-minutes."]}}